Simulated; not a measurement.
{"material": "amorphous Si₀.₈Al₀.₂O₁.₉ on monolayer MoTe₂", "family": "amorphous insulators on monolayer channels", "design": {"channel": "MoTe2", "host": "Si", "guest": "Al", "share": 0.2, "nitrogen": 0}, "what": "one cell of amorphous Si₀.₈Al₀.₂O₁.₉", "formula": "Al8O76Si32", "method": "Quenched from the melt with the learned potential PET-MAD, which also gave the vibrations, and relaxed with its cell in r²SCAN (our DFT code). The gap with vibrations is from one snapshot, so its difference from the gap at rest is noisy. A gap is at Γ. It passes over one filled level for every 20 anions, and up to as many empty ones that are spread over fewer than ten atoms. The optical permittivity is from r²SCAN in VASP.", "check_against_measurements": {"summary": "This method failed its check, against 20 barriers for holes by photoemission on MoS₂ and WS₂ of one or more layers. A change of insulator was 1.31 eV off (root mean square), where 0.5 was allowed and predicting no change gives 1.28. The values were 1.0 eV off, and the worst, one each of TiO₂ and ZnO, 2.5 eV. Three changes of channel on silica were 0.95 eV off, against 0.57. Six conduction edges by internal photoemission were from 0.4 eV too low to 1.4 eV too high. These figures are from before hydrogen was tethered to the anions in the melt. The channel's gap, which the barrier for electrons subtracts, is unchecked, as are the density, the permittivity and the bonds.", "properties": {}}, "caveats": ["By our own rule, a cell is partly crystallised if its cations' strongest Bragg peak is over half a perfect crystal's. Glassy ones have 0.15 to 0.4 of it, and some lie between.", "The hybrid's gaps of these glasses can miss those of real films by about 2 eV either way. Silica's is 9.9 eV against a measured 8.9 (Afanas'ev and Stesmans, 2000)."], "quench_ps": 13.8, "partly_crystallised": false, "density_g_cm3": 2.239, "optical_permittivity_zz": 2.146, "gap_ev": {"r2scan": 5.247, "hse06": 6.371, "dielectric_dependent_pbe0": 9.376, "dielectric_dependent_pbe0_with_vibrations": 8.981}, "cations": {"Al": {"anions_around": 4.0, "median_bond_angstrom": 1.745}, "Si": {"anions_around": 4.0, "median_bond_angstrom": 1.62}}, "largest_force_left_ev_angstrom": 0.037, "structure_from_learned_potential": {"lattice_angstrom": [[12.028, 0.0, 0.0], [0.0, 12.028, 0.0], [0.0, 0.0, 12.028]], "sites_fractional": [["O", 0.3334, 0.3513, 0.9265], ["O", 0.6697, 0.3383, 0.9118], ["O", 0.4737, 0.6195, 0.9578], ["O", 0.3865, 0.7791, 0.1552], ["Si", 0.4445, 0.6287, 0.4573], ["O", 0.6695, 0.1914, 0.5016], ["O", 0.5779, 0.9885, 0.9782], ["Si", 0.67, 0.8696, 0.3526], ["Si", 0.7269, 0.415, 0.0032], ["Si", 0.6404, 0.8874, 0.6103], ["O", 0.0068, 0.0489, 0.8037], ["Al", 0.8077, 0.8177, 0.7792], ["Si", 0.1458, 0.8855, 0.3854], ["O", 0.2262, 0.2714, 0.0732], ["Si", 0.6743, 0.8951, 0.9823], ["O", 0.1855, 0.5104, 0.2842], ["Si", 0.9347, 0.3201, 0.4285], ["Si", 0.9915, 0.4114, 0.0428], ["Si", 0.9997, 0.1891, 0.5641], ["Si", 0.8326, 0.6599, 0.3135], ["O", 0.9768, 0.4404, 0.4671], ["O", 0.7594, 0.9029, 0.8804], ["O", 0.0081, 0.2906, 0.1071], ["O", 0.7188, 0.7989, 0.6693], ["Si", 0.1856, 0.8359, 0.6271], ["Si", 0.9966, 0.5702, 0.4966], ["O", 0.4607, 0.3187, 0.1109], ["O", 0.7335, 0.5749, 0.3134], ["O", 0.4206, 0.6756, 0.3329], ["O", 0.204, 0.1562, 0.8116], ["O", 0.1745, 0.9443, 0.8744], ["Al", 0.1648, 0.1399, 0.3597], ["O", 0.0462, 0.2235, 0.4326], ["O", 0.5749, 0.5957, 0.4626], ["O", 0.0936, 0.1134, 0.9998], ["O", 0.0265, 0.8288, 0.3491], ["Si", 0.3838, 0.6537, 0.8652], ["Si", 0.4589, 0.0503, 0.9632], ["O", 0.4242, 0.7261, 0.5445], ["O", 0.4743, 0.2859, 0.4598], ["O", 0.795, 0.7967, 0.3491], ["O", 0.4786, 0.3782, 0.772], ["O", 0.1877, 0.816, 0.4941], ["O", 0.5776, 0.8174, 0.2733], ["O", 0.484, 0.095, 0.5482], ["Si", 0.9208, 0.8345, 0.2714], ["O", 0.0305, 0.5127, 0.1288], ["O", 0.7384, 0.9246, 0.0973], ["O", 0.0807, 0.4084, 0.9429], ["O", 0.3229, 0.5408, 0.8238], ["O", 0.7083, 0.9879, 0.3046], ["O", 0.1272, 0.0122, 0.4129], ["Si", 0.3558, 0.4103, 0.8056], ["Si", 0.1216, 0.0684, 0.8764], ["O", 0.3842, 0.0958, 0.0644], ["O", 0.6711, 0.4029, 0.4494], ["Si", 0.6306, 0.5091, 0.3769], ["O", 0.1277, 0.9547, 0.6479], ["O", 0.2323, 0.8649, 0.2852], ["O", 0.2513, 0.3625, 0.7323], ["O", 0.9044, 0.954, 0.2199], ["Al", 0.229, 0.5393, 0.4132], ["Si", 0.1563, 0.5592, 0.1621], ["O", 0.8625, 0.4235, 0.005], ["Al", 0.2151, 0.4004, 0.9958], ["O", 0.6318, 0.8612, 0.4774], ["O", 0.9476, 0.6295, 0.6082], ["O", 0.1698, 0.6951, 0.1681], ["O", 0.3059, 0.8407, 0.6811], ["O", 0.8908, 0.2661, 0.5455], ["O", 0.6288, 0.2576, 0.2958], ["O", 0.9551, 0.0666, 0.5919], ["O", 0.3151, 0.1997, 0.6174], ["O", 0.6809, 0.0141, 0.6226], ["Si", 0.7817, 0.0088, 0.1905], ["Si", 0.2187, 0.2358, 0.7023], ["Si", 0.39, 0.185, 0.505], ["Si", 0.4855, 0.7284, 0.2286], ["O", 0.0961, 0.2321, 0.644], ["O", 0.2957, 0.7494, 0.9039], ["Al", 0.3778, 0.2397, 0.0287], ["Si", 0.0035, 0.984, 0.686], ["O", 0.2301, 0.8808, 0.0637], ["Al", 0.5612, 0.3549, 0.1963], ["O", 0.5462, 0.4661, 0.2853], ["Si", 0.5885, 0.6424, 0.0222], ["O", 0.356, 0.5305, 0.4732], ["O", 0.1283, 0.1471, 0.2223], ["O", 0.8975, 0.7159, 0.2067], ["Al", 0.5665, 0.2738, 0.8275], ["Si", 0.6073, 0.1259, 0.6037], ["O", 0.4789, 0.1761, 0.9063], ["Si", 0.2533, 0.8015, 0.1682], ["O", 0.3863, 0.9504, 0.9048], ["O", 0.9321, 0.8657, 0.6864], ["O", 0.6074, 0.1969, 0.7138], ["O", 0.5584, 0.6456, 0.1537], ["O", 0.6339, 0.7654, 0.9881], ["O", 0.6765, 0.542, 0.0042], ["O", 0.5169, 0.8838, 0.6619], ["Si", 0.4268, 0.7868, 0.663], ["O", 0.9012, 0.7071, 0.8048], ["O", 0.7912, 0.1367, 0.1652], ["O", 0.2441, 0.5167, 0.0724], ["Si", 0.9794, 0.7238, 0.6994], ["Si", 0.1124, 0.2015, 0.1031], ["Al", 0.7651, 0.2626, 0.2259], ["O", 0.9263, 0.6295, 0.3993], ["O", 0.2995, 0.1661, 0.4081], ["O", 0.8641, 0.3118, 0.3188], ["Si", 0.6068, 0.284, 0.4302], ["O", 0.1271, 0.5876, 0.497], ["O", 0.7007, 0.3605, 0.1307], ["O", 0.4541, 0.701, 0.7607], ["O", 0.1116, 0.7426, 0.693], ["Si", 0.2757, 0.8801, 0.9364]]}, "structure_after_r2scan": {"lattice_angstrom": [[11.859, -0.087, -0.061], [-0.087, 11.987, -0.152], [-0.061, -0.152, 12.162]], "sites_fractional": [["O", 0.3349, 0.3545, 0.927], ["O", 0.6667, 0.3327, 0.9159], ["O", 0.4686, 0.6193, 0.956], ["O", 0.3899, 0.7855, 0.1587], ["Si", 0.4483, 0.6324, 0.4564], ["O", 0.6724, 0.1954, 0.5011], ["O", 0.5791, 0.9858, 0.963], ["Si", 0.6777, 0.8662, 0.3614], ["Si", 0.723, 0.412, 0.0083], ["Si", 0.6455, 0.8896, 0.6156], ["O", 0.0017, 0.051, 0.7986], ["Al", 0.8132, 0.8173, 0.7889], ["Si", 0.1476, 0.89, 0.3821], ["O", 0.2274, 0.2688, 0.0694], ["Si", 0.6734, 0.8927, 0.9856], ["O", 0.1843, 0.5172, 0.2865], ["Si", 0.9332, 0.3193, 0.4322], ["Si", 0.991, 0.411, 0.0445], ["Si", 0.9977, 0.1838, 0.5598], ["Si", 0.8393, 0.6562, 0.3089], ["O", 0.9755, 0.4404, 0.4724], ["O", 0.7732, 0.8979, 0.898], ["O", 0.0077, 0.291, 0.1072], ["O", 0.7172, 0.804, 0.6836], ["Si", 0.1859, 0.8402, 0.6214], ["Si", 0.9989, 0.572, 0.4929], ["O", 0.4603, 0.3197, 0.1094], ["O", 0.7377, 0.5709, 0.3117], ["O", 0.4187, 0.6782, 0.3343], ["O", 0.2045, 0.15, 0.812], ["O", 0.1638, 0.9393, 0.8755], ["Al", 0.1628, 0.142, 0.3568], ["O", 0.0445, 0.2231, 0.4316], ["O", 0.5814, 0.6046, 0.4597], ["O", 0.0887, 0.1123, 0.9975], ["O", 0.029, 0.8301, 0.3412], ["Si", 0.3809, 0.6551, 0.862], ["Si", 0.4588, 0.0485, 0.9567], ["O", 0.4268, 0.7274, 0.5471], ["O", 0.4744, 0.288, 0.4681], ["O", 0.8026, 0.7935, 0.3487], ["O", 0.4784, 0.3772, 0.7725], ["O", 0.1893, 0.8214, 0.4889], ["O", 0.5819, 0.8148, 0.2823], ["O", 0.4868, 0.092, 0.5409], ["Si", 0.9216, 0.8331, 0.2644], ["O", 0.0299, 0.5146, 0.1302], ["O", 0.7167, 0.9248, 0.1091], ["O", 0.0807, 0.407, 0.9463], ["O", 0.3211, 0.5403, 0.8173], ["O", 0.7167, 0.9861, 0.3174], ["O", 0.124, 0.0163, 0.4116], ["Si", 0.3545, 0.409, 0.8062], ["Si", 0.1168, 0.0661, 0.875], ["O", 0.3903, 0.0955, 0.0609], ["O", 0.6718, 0.4077, 0.4519], ["Si", 0.633, 0.5113, 0.3778], ["O", 0.1272, 0.9587, 0.6448], ["O", 0.2358, 0.875, 0.2831], ["O", 0.2494, 0.3551, 0.734], ["O", 0.9026, 0.9503, 0.2116], ["Al", 0.2319, 0.5423, 0.4143], ["Si", 0.1575, 0.5623, 0.1649], ["O", 0.86, 0.4223, 0.008], ["Al", 0.2169, 0.3998, 0.9992], ["O", 0.644, 0.8536, 0.4852], ["O", 0.9407, 0.6368, 0.5963], ["O", 0.1714, 0.6988, 0.169], ["O", 0.3064, 0.8462, 0.6787], ["O", 0.8902, 0.2639, 0.5462], ["O", 0.6242, 0.26, 0.2988], ["O", 0.9493, 0.0613, 0.5848], ["O", 0.318, 0.1907, 0.6201], ["O", 0.6874, 0.0178, 0.6197], ["Si", 0.7768, 0.0066, 0.1977], ["Si", 0.2197, 0.2267, 0.703], ["Si", 0.3905, 0.1831, 0.5066], ["Si", 0.4858, 0.7297, 0.2321], ["O", 0.0969, 0.2209, 0.642], ["O", 0.2889, 0.7471, 0.9016], ["Al", 0.3788, 0.2383, 0.0244], ["Si", 0.0007, 0.9855, 0.6809], ["O", 0.2301, 0.8815, 0.0629], ["Al", 0.5582, 0.3558, 0.1997], ["O", 0.543, 0.4675, 0.2891], ["Si", 0.5843, 0.6408, 0.0238], ["O", 0.3618, 0.5299, 0.4707], ["O", 0.1279, 0.149, 0.2198], ["O", 0.8957, 0.7129, 0.2003], ["Al", 0.5642, 0.2718, 0.8254], ["Si", 0.6106, 0.1269, 0.5995], ["O", 0.4747, 0.1739, 0.9002], ["Si", 0.2552, 0.8071, 0.1682], ["O", 0.3795, 0.9491, 0.9007], ["O", 0.9306, 0.8655, 0.6853], ["O", 0.6068, 0.1972, 0.7107], ["O", 0.5549, 0.6459, 0.1538], ["O", 0.632, 0.7621, 0.9878], ["O", 0.671, 0.5382, 0.0084], ["O", 0.5192, 0.8898, 0.663], ["Si", 0.428, 0.791, 0.6646], ["O", 0.9073, 0.706, 0.8007], ["O", 0.7862, 0.1342, 0.1717], ["O", 0.2468, 0.5158, 0.0788], ["Si", 0.9782, 0.7262, 0.6925], ["Si", 0.1113, 0.201, 0.1016], ["Al", 0.7614, 0.2624, 0.2293], ["O", 0.9404, 0.6245, 0.3861], ["O", 0.2983, 0.169, 0.4091], ["O", 0.8617, 0.3119, 0.3227], ["Si", 0.6067, 0.287, 0.4334], ["O", 0.1318, 0.5875, 0.5016], ["O", 0.6991, 0.3593, 0.1347], ["O", 0.4527, 0.7077, 0.7627], ["O", 0.112, 0.7451, 0.6835], ["Si", 0.2686, 0.8782, 0.9351]]}, "run_times": ["r²SCAN and HSE06 on the channel in our DFT code, 2 runs (3 to 12 atoms): 17 to 235 s each on 16 vCPUs (AMD EPYC, Intel Xeon).", "melt, quench and vibrations of the glass with PET-MAD, 6 runs (116 atoms): 2,184 to 2,346 s each on 4 vCPUs (AMD EPYC).", "r²SCAN relaxation of the glass in our DFT code, 6 runs (116 atoms): 107 to 225 s each on 16 vCPUs (AMD EPYC, Intel Xeon).", "levels of the glass in our DFT code, once with HSE06 and twice with dielectric-dependent PBE0, 6 runs (116 atoms): 189 to 423 s each on 16 vCPUs (AMD EPYC).", "melt and quench of the film with PET-MAD, 16 runs (186 atoms): 1,170 to 4,324 s each on 4 vCPUs (AMD EPYC, Intel Xeon).", "relaxation of the sheet on the film with PET-MAD and D3, 16 runs (222 atoms): 430 to 1,488 s each on 4 vCPUs (AMD EPYC, Intel Xeon).", "r²SCAN+rVV10 relaxation of the stack in our DFT code, 16 runs (222 atoms): 100 to 202 s each on 16 vCPUs (AMD EPYC, Intel Xeon)."]}